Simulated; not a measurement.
{"formula": "Na2CeYO4", "space_group": "P2/m", "property": "refractive index and optical absorption", "method": {"name": "r²SCAN+U by independent particles, moved to HSE06's gap, without excitons, local fields, phonons or spin–orbit coupling", "program": "dft", "known_error": "We have no test on magnets, and in our tests on 54 other crystals with direct gaps over 1.2 eV, it missed the refractive index measured below the gap by 3% on average."}, "notes": ["In a magnet one shift for all transitions is crude, and those within an ion's own shell, which colour many such crystals, are missing. r²SCAN+U misplaces the f levels of Ce, so the transitions from or to them are unreliable.", "Spin–orbit coupling, which is left out, splits a partly filled f shell, and may change the gap and this spectrum markedly.", "The onsets share the error of HSE06's gap. We have no test on such magnets, and in our tests on 44 magnetic insulators of 3d metals HSE06 missed the measured gap by 0.7 eV on average.", "The remaining notes are on the crystal's structure and ground state.", "In our tests on UO₂, CeO₂ and CeF₃, the gap in r²SCAN+U was about 1 to 3 eV too narrow (against the measured gaps in Chen and Kaltsoyannis, J. Phys. Chem. C 126, 11426, 2022; Lukens et al., Chemical Science, 2023; and Itoh et al., Journal of Luminescence, 2009).", "r²SCAN+U can choose the wrong magnetic order, or give one to a crystal that really has none."], "values": {"refractive_index_at_long_wavelengths": 1.84, "electronic_permittivity": 3.37, "refractive_index_at_589_nm": 1.87, "refractive_index_at_589_nm_by_polarisation": {"perpendicular to the bc plane": 1.79, "along c": 1.91, "along b": 1.92}, "birefringence_at_long_wavelengths": 0.113, "birefringence_at_589_nm": 0.129, "abbe_number": 26, "onset_of_direct_absorption_at_1_per_μm_eV": 3.04, "onset_above_band_gap_eV": 0.11, "onset_of_direct_absorption_at_10_per_μm_eV": 6.51, "direct_absorption_at_589_nm_per_μm": 0, "efficiency_of_an_ideal_solar_cell_0.5_μm_thick_by_direct_absorption_percent": 4.1}, "structure": {"cell": {"a": 5.885, "b": 3.497, "c": 6.082, "beta": 110.22}, "sites": [["Na", "1a", 0, 0, 0], ["Na", "1f", 0, 0.5, 0.5], ["Ce", "1e", 0.5, 0.5, 0], ["Y", "1g", 0.5, 0, 0.5], ["O", "2m", 0.2825, 0, 0.7485], ["O", "2n", 0.2856, 0.5, 0.2712]], "relaxed_in": "r²SCAN+U (U = 1 eV on Ce)", "starting_structure": "a calculated one from the Alexandria database"}, "ground_state": {"method": "r²SCAN+U", "program": "dft", "energy_above_hull_meV_per_atom": 37, "magnetic_order": "antiferromagnetic"}, "notes_on_the_results": {"notes": ["Every transition is moved up by 1.32 eV, which makes the least direct gap 2.93 eV, as in HSE06. That is also its band gap.", "The transition across r²SCAN+U's least direct gap is weak: its Kane energy 2|p|²/m is 0.02 eV, as a mean over polarisations. No transition at that point up to 3.0 eV higher has a mean Kane energy of 1 eV.", "Some polarisation reaches 1 per μm at 2.98 eV, and at 3.24 eV all of them do, a spread of 0.26 eV. The first polarisation lies along b and the last at 30° from a, 90° apart.", "Up to 10 eV, the mean ε₂, smoothed by 0.1 eV, has peaks of 0.45 at 3.4 eV, 4.0 at 7.9 eV and 4.6 at 9.1 eV.", "Sunlight (AM1.5G) offers 2.3 mA/cm² above the band gap of 2.93 eV, of which a film 500 nm thick on a mirror, with no reflection at its front, absorbs 1.7. With only the radiative loss of a perfect absorber with that gap, a film's efficiency would be 4.1%."]}, "run_times": {"this_property": ["HSE06 single point with band energies (16 atoms, 36 k-points, bands at 4 k-points, spin-polarised): 4.6 min on 16 vCPUs (Intel Xeon).", "r²SCAN+U single point with independent-particle optics, 2 runs (16 atoms, 180 k-points, spin-polarised): 58 s (1 k-point for the optics, 58 empty bands) and 32 min (84 empty bands, k·p interpolation between the k-points) on 16 vCPUs (Intel Xeon).", "Together these used 10 vCPU-hours."]}}